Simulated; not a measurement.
{"formula": "ZnV3O7", "space_group": "P-1", "property": "infrared spectrum", "method": {"name": "r²SCAN+U (U = 1 eV on V), from the harmonic vibrations at Γ and the Born charges, with those charges from Berry phases, and with the electronic permittivity in HSE06", "program": "dft", "known_error": "In our tests of r²SCAN on 200 measured infrared and Raman lines of 41 crystals, half of the frequencies were within 1.6% and nine in ten within 7%, soft ones worst, but no intensity was compared with a measurement; none of those tests was on a magnet."}, "notes": ["In our tests HSE06's electronic permittivity was 5% below the measured one in MnO, and 7 to 25% below PBEsol+U's in four oxides.", "By symmetry, the optical modes are 33Ag, seen in Raman spectra alone; and 30Au, seen in infrared spectra alone.", "Only a few kinds of bond are examined in naming a mode's motion, so it may also stretch others.", "The lines are at their harmonic, transverse frequencies. Stability away from Γ wasn't calculated. Intensities are areas, averaged over directions and for a mole of the formula as it's written. A relative one has the largest as 100, and is null where symmetry forbids the line. Only the main shares of the kinetic energy are given.", "The remaining notes are on the crystal's structure and ground state.", "r²SCAN+U can choose the wrong magnetic order, or give one to a crystal that really has none.", "A U can give moments to a compound with one d electron that really has none, as it does the metal SrVO₃, and VO₂, whose ions really pair."], "values": {"infrared_active_lines": 30, "strongest_line_cm-1": 285, "its_intensity_km_per_mol": 2576, "total_intensity_km_per_mol": 14642, "highest_polar_longitudinal_frequency_cm-1": 788, "lines": [{"frequency_cm-1": 64, "symmetry": "Ag", "relative_intensity": null, "raman_active": true, "kinetic_energy": "V 61%, Zn 32%"}, {"frequency_cm-1": 77, "symmetry": "Ag", "relative_intensity": null, "raman_active": true, "kinetic_energy": "V 57%, Zn 35%"}, {"frequency_cm-1": 118, "symmetry": "Ag", "relative_intensity": null, "raman_active": true, "kinetic_energy": "V 57%, Zn 30%"}, {"frequency_cm-1": 119, "symmetry": "Au", "relative_intensity": 25, "raman_active": false, "kinetic_energy": "V 70%, Zn 22%"}, {"frequency_cm-1": 133, "symmetry": "Au", "relative_intensity": 32, "raman_active": false, "kinetic_energy": "V 62%, Zn 27%"}, {"frequency_cm-1": 135, "symmetry": "Ag", "relative_intensity": null, "raman_active": true, "kinetic_energy": "V 47%, Zn 42%"}, {"frequency_cm-1": 149, "symmetry": "Ag", "relative_intensity": null, "raman_active": true, "kinetic_energy": "V 50%, Zn 35%, O 15%"}, {"frequency_cm-1": 151, "symmetry": "Au", "relative_intensity": 5, "raman_active": false, "kinetic_energy": "V 46%, Zn 43%"}, {"frequency_cm-1": 168, "symmetry": "Au", "relative_intensity": 11, "raman_active": false, "kinetic_energy": "V 38%, Zn 34%, O 28%"}, {"frequency_cm-1": 171, "symmetry": "Au", "relative_intensity": 3, "raman_active": false, "kinetic_energy": "V 57%, Zn 24%, O 19%"}, {"frequency_cm-1": 174, "symmetry": "Ag", "relative_intensity": null, "raman_active": true, "kinetic_energy": "V 47%, O 39%"}, {"frequency_cm-1": 188, "symmetry": "Ag", "relative_intensity": null, "raman_active": true, "kinetic_energy": "V 51%, O 42%"}, {"frequency_cm-1": 199, "symmetry": "Ag", "relative_intensity": null, "raman_active": true, "kinetic_energy": "Zn 47%, V 43%"}, {"frequency_cm-1": 207, "symmetry": "Au", "relative_intensity": 7, "raman_active": false, "kinetic_energy": "V 47%, Zn 36%, O 17%"}, {"frequency_cm-1": 225, "symmetry": "Ag", "relative_intensity": null, "raman_active": true, "kinetic_energy": "V 84%, O 15%"}, {"frequency_cm-1": 233, "symmetry": "Au", "relative_intensity": 63, "raman_active": false, "kinetic_energy": "O 70%, V 27%"}, {"frequency_cm-1": 254, "symmetry": "Au", "relative_intensity": 53, "raman_active": false, "kinetic_energy": "O 64%, V 35%"}, {"frequency_cm-1": 268, "symmetry": "Au", "relative_intensity": 23, "raman_active": false, "kinetic_energy": "O 72%, V 25%"}, {"frequency_cm-1": 273, "symmetry": "Ag", "relative_intensity": null, "raman_active": true, "kinetic_energy": "O 60%, V 27%"}, {"frequency_cm-1": 277, "symmetry": "Au", "relative_intensity": 32, "raman_active": false, "kinetic_energy": "O 47%, V 44%"}, {"frequency_cm-1": 282, "symmetry": "Ag", "relative_intensity": null, "raman_active": true, "kinetic_energy": "O 54%, V 33%"}, {"frequency_cm-1": 285, "symmetry": "Au", "relative_intensity": 100, "raman_active": false, "kinetic_energy": "O 52%, V 38%"}, {"frequency_cm-1": 313, "symmetry": "Au", "relative_intensity": 14, "raman_active": false, "kinetic_energy": "O 80%"}, {"frequency_cm-1": 324, "symmetry": "Ag", "relative_intensity": null, "raman_active": true, "kinetic_energy": "O 52%, V 45%"}, {"frequency_cm-1": 346, "symmetry": "Ag", "relative_intensity": null, "raman_active": true, "kinetic_energy": "O 58%, V 36%"}, {"frequency_cm-1": 352, "symmetry": "Au", "relative_intensity": 65, "raman_active": false, "kinetic_energy": "O 80%, V 20%", "motion": "stretches V–O"}, {"frequency_cm-1": 357, "symmetry": "Au", "relative_intensity": 17, "raman_active": false, "kinetic_energy": "O 80%, V 16%"}, {"frequency_cm-1": 358, "symmetry": "Ag", "relative_intensity": null, "raman_active": true, "kinetic_energy": "O 66%, V 30%"}, {"frequency_cm-1": 363, "symmetry": "Ag", "relative_intensity": null, "raman_active": true, "kinetic_energy": "O 79%, V 17%"}, {"frequency_cm-1": 386, "symmetry": "Ag", "relative_intensity": null, "raman_active": true, "kinetic_energy": "O 82%"}, {"frequency_cm-1": 393, "symmetry": "Au", "relative_intensity": 2, "raman_active": false, "kinetic_energy": "V 53%, O 37%"}, {"frequency_cm-1": 395, "symmetry": "Ag", "relative_intensity": null, "raman_active": true, "kinetic_energy": "O 81%, V 16%"}, {"frequency_cm-1": 401, "symmetry": "Ag", "relative_intensity": null, "raman_active": true, "kinetic_energy": "O 90%"}, {"frequency_cm-1": 416, "symmetry": "Au", "relative_intensity": 4, "raman_active": false, "kinetic_energy": "O 84%, V 15%"}, {"frequency_cm-1": 429, "symmetry": "Ag", "relative_intensity": null, "raman_active": true, "kinetic_energy": "O 95%", "motion": "stretches V–O"}, {"frequency_cm-1": 432, "symmetry": "Au", "relative_intensity": 3, "raman_active": false, "kinetic_energy": "O 96%", "motion": "stretches V–O"}, {"frequency_cm-1": 435, "symmetry": "Au", "relative_intensity": 2, "raman_active": false, "kinetic_energy": "O 82%, V 17%", "motion": "stretches V–O"}, {"frequency_cm-1": 442, "symmetry": "Ag", "relative_intensity": null, "raman_active": true, "kinetic_energy": "O 87%", "motion": "stretches V–O"}, {"frequency_cm-1": 444, "symmetry": "Ag", "relative_intensity": null, "raman_active": true, "kinetic_energy": "O 85%", "motion": "stretches V–O"}, {"frequency_cm-1": 453, "symmetry": "Au", "relative_intensity": 1, "raman_active": false, "kinetic_energy": "O 94%", "motion": "stretches V–O"}, {"frequency_cm-1": 454, "symmetry": "Au", "relative_intensity": 9, "raman_active": false, "kinetic_energy": "O 95%", "motion": "stretches V–O"}, {"frequency_cm-1": 466, "symmetry": "Ag", "relative_intensity": null, "raman_active": true, "kinetic_energy": "O 93%", "motion": "stretches V–O"}, {"frequency_cm-1": 478, "symmetry": "Ag", "relative_intensity": null, "raman_active": true, "kinetic_energy": "O 92%", "motion": "stretches V–O"}, {"frequency_cm-1": 484, "symmetry": "Ag", "relative_intensity": null, "raman_active": true, "kinetic_energy": "O 95%", "motion": "stretches V–O"}, {"frequency_cm-1": 518, "symmetry": "Au", "relative_intensity": 11, "raman_active": false, "kinetic_energy": "O 87%", "motion": "stretches V–O"}, {"frequency_cm-1": 524, "symmetry": "Au", "relative_intensity": 4, "raman_active": false, "kinetic_energy": "O 89%", "motion": "stretches V–O"}, {"frequency_cm-1": 545, "symmetry": "Ag", "relative_intensity": null, "raman_active": true, "kinetic_energy": "O 79%, V 21%", "motion": "stretches V–O"}, {"frequency_cm-1": 552, "symmetry": "Au", "relative_intensity": 13, "raman_active": false, "kinetic_energy": "O 76%, V 23%", "motion": "stretches V–O"}, {"frequency_cm-1": 559, "symmetry": "Ag", "relative_intensity": null, "raman_active": true, "kinetic_energy": "O 87%", "motion": "stretches V–O"}, {"frequency_cm-1": 560, "symmetry": "Au", "relative_intensity": 22, "raman_active": false, "kinetic_energy": "O 78%, V 22%", "motion": "stretches V–O"}, {"frequency_cm-1": 588, "symmetry": "Ag", "relative_intensity": null, "raman_active": true, "kinetic_energy": "O 91%", "motion": "stretches V–O"}, {"frequency_cm-1": 593, "symmetry": "Au", "relative_intensity": 4, "raman_active": false, "kinetic_energy": "O 83%, V 15%", "motion": "stretches V–O"}, {"frequency_cm-1": 601, "symmetry": "Ag", "relative_intensity": null, "raman_active": true, "kinetic_energy": "O 91%", "motion": "stretches V–O"}, {"frequency_cm-1": 614, "symmetry": "Au", "relative_intensity": 16, "raman_active": false, "kinetic_energy": "O 81%, V 19%", "motion": "stretches V–O"}, {"frequency_cm-1": 618, "symmetry": "Ag", "relative_intensity": null, "raman_active": true, "kinetic_energy": "O 74%, V 26%", "motion": "stretches V–O"}, {"frequency_cm-1": 623, "symmetry": "Ag", "relative_intensity": null, "raman_active": true, "kinetic_energy": "O 90%", "motion": "stretches V–O and Zn–O"}, {"frequency_cm-1": 651, "symmetry": "Au", "relative_intensity": 3, "raman_active": false, "kinetic_energy": "O 97%", "motion": "stretches V–O"}, {"frequency_cm-1": 657, "symmetry": "Ag", "relative_intensity": null, "raman_active": true, "kinetic_energy": "O 87%", "motion": "stretches V–O"}, {"frequency_cm-1": 665, "symmetry": "Au", "relative_intensity": 4, "raman_active": false, "kinetic_energy": "O 96%", "motion": "stretches V–O"}, {"frequency_cm-1": 668, "symmetry": "Au", "relative_intensity": 6, "raman_active": false, "kinetic_energy": "O 95%", "motion": "stretches V–O and Zn–O"}, {"frequency_cm-1": 698, "symmetry": "Ag", "relative_intensity": null, "raman_active": true, "kinetic_energy": "O 82%, V 18%", "motion": "stretches V–O"}, {"frequency_cm-1": 700, "symmetry": "Au", "relative_intensity": 14, "raman_active": false, "kinetic_energy": "O 87%", "motion": "stretches V–O"}, {"frequency_cm-1": 717, "symmetry": "Ag", "relative_intensity": null, "raman_active": true, "kinetic_energy": "O 88%", "motion": "stretches V–O and Zn–O"}]}, "structure": {"cell": {"a": 6.516, "b": 6.592, "c": 6.627, "alpha": 71.08, "beta": 71.4, "gamma": 72.09}, "sites": [["Zn", "2i", 0.1457, 0.127, 0.1158], ["V", "2i", 0.1234, 0.2755, 0.5758], ["V", "2i", 0.2791, 0.5852, 0.1289], ["V", "2i", 0.4236, 0.8543, 0.7079], ["O", "2i", 0.011, 0.3271, 0.8739], ["O", "2i", 0.117, 0.9879, 0.6752], ["O", "2i", 0.1685, 0.5805, 0.4439], ["O", "2i", 0.2568, 0.2632, 0.2614], ["O", "2i", 0.3343, 0.877, 0.0004], ["O", "2i", 0.4151, 0.5501, 0.8365], ["O", "2i", 0.4458, 0.1655, 0.5775]], "relaxed_in": "r²SCAN+U (U = 1 eV on V)", "starting_structure": "a guess, made by putting other elements into another crystal's structure, and relaxing or resizing it with learned potentials"}, "ground_state": {"method": "r²SCAN+U", "program": "dft", "energy_above_hull_meV_per_atom": 89, "magnetic_order": "ferrimagnetic"}, "notes_on_the_results": {"notes": ["The Born charges, as means over directions and each element's atoms, are 2.38 for Zn, 4.93 for V and −2.45 for O. A line's dipole needn't follow from the mean Born charges, since their principal values run from 1.82 to 7.94 for V and from −4.17 to −0.92 for O.", "The remaining notes are on the crystal's structure and ground state.", "The crystal's relaxation began in space group R-3 with 22 atoms in the primitive cell, and didn't keep that symmetry."]}, "run_times": {"this_property": ["r²SCAN+U finite-difference Γ-point phonons with their ground state (22 atoms, 96 k-points, spin-polarised): 38 min on 16 vCPUs (Intel Xeon).", "r²SCAN+U single point with Berry-phase polarisation, 67 runs (22 atoms, 6×6×6 k-mesh, spin-polarised): 58 s to 2.7 min each on 16 vCPUs (Intel Xeon), summing to 2.3 h.", "HSE06 single point (22 atoms, 36 k-points, spin-polarised): 7.1 min on 16 vCPUs (Intel Xeon).", "HSE06 DFPT permittivity and Born charges with their ground state (22 atoms, 36 k-points, further k-points of its own for the field's response, spin-polarised): 14 min on 32 vCPUs (Intel Xeon).", "Together these used 57 vCPU-hours."]}}